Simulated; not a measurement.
{"formula": "CsLi3Sr4Cl12", "space_group": "Im-3", "property": "relaxed structure and formation energy", "method": {"name": "r²SCAN+rVV10", "program": "dft"}, "notes": ["A learned potential took the relaxation's first steps, and DFT finished it. No distortion of lower symmetry was looked for, except any that an order of spins or orbitals brings, so the crystal may be unstable against one.", "The hull is built from a list of measured and predicted phases of these elements, in the same method. Most of those were relaxed by a learned potential and then loosely by DFT, which in a few left the potential's cell as it was.", "The formation energy is relative to bcc Cs, bcc Li, fcc Sr (ferromagnetic in r²SCAN+rVV10, unlike the real metal; the moments lower that metal by about 8 meV per Sr atom) and Cl₂ molecules.", "Our list of phases has no other structure of this formula, so none was compared.", "The gap of a halide in r²SCAN+rVV10 is typically 25 to 35% too narrow, by our tests."], "values": {"formation_energy_eV_per_atom": -2.546, "energy_above_hull_meV_per_atom": 93, "cohesive_energy_eV_per_atom": 4.0, "band_gap_eV": 5.84, "gap_is_direct": false, "least_direct_gap_eV": 5.97, "density_g_per_cm3": 2.73, "volume_Å3_per_atom": 28.3, "magnetic_order": "none", "dimensions_of_bonding": 3, "is_polar": false, "nearest_neighbours_Å": {"Li–Cl": 2.51, "Sr–Cl": 2.86, "Cs–Cl": 3.78}, "neighbours": {"Cs": "12 Cl at 3.78 Å [CsCl₁₂ icosahedron]", "Li": "4 Cl at 2.51 Å [LiCl₄ square, angles 86 to 94°]", "Sr": "6 Cl at 2.86 Å [SrCl₆ octahedron]", "Cl": "1 Li at 2.51 Å, 2 Sr at 2.86 Å and 1 Cs at 3.78 Å"}, "lowest_mixture_of_other_formulas": [{"formula": "CsSr2Cl5", "space_group": "P2_1/c", "share_of_atoms": 0.4, "formation_energy_eV_per_atom": -2.806, "structure_is_by_analogy": true}, {"formula": "LiCl", "space_group": "Fm-3m", "share_of_atoms": 0.3, "formation_energy_eV_per_atom": -2.126, "structure_is_from": "the Materials Project"}, {"formula": "SrCl2", "space_group": "Pnma", "share_of_atoms": 0.3, "formation_energy_eV_per_atom": -2.932, "structure_is_by_analogy": true}], "energy_above_that_mixture_meV_per_atom": 93}, "structure": {"cell": {"a": 10.422}, "sites": [["Cs", "2a", 0, 0, 0], ["Li", "6b", 0, 0.5, 0.5], ["Sr", "8c", 0.25, 0.25, 0.25], ["Cl", "24g", 0, 0.1635, 0.3235]], "relaxed_in": "r²SCAN+rVV10", "before_relaxation": {"source": "a calculated one from the Alexandria database", "space_group": "Im-3", "cell": {"a": 10.58}, "sites": [["Cs", "2a", 0, 0, 0], ["Li", "6b", 0, 0.5, 0.5], ["Sr", "8c", 0.25, 0.25, 0.25], ["Cl", "24g", 0, 0.1634, 0.3233]]}}, "notes_on_the_results": {"notes": ["Through its 4 Cl, Li shares corners with 8 Sr. Through its 6 Cl, Sr shares corners with 6 Li and 6 Sr (Sr–Cl–Sr 131°). That count leaves out Cs.", "The SrCl₂ in the mixture lies 9 meV per atom below a measured form, which is in space group Fm-3m (COD 1541509).", "No moments survive from a start with parallel spins.", "The band gap is indirect, from H to Γ. The least direct gap lies at Γ."], "on_the_method": {"known_error": "On compounds with a large volume per atom in our tests, it missed measured formation enthalpies by 0.06 eV per atom and volumes by 1.7% on average. Its competing phases and elements may have used any of our builds. Put on one zero, their energies agreed within 0.13 meV per atom in nine of ten, but about one magnetic run in fifty ended in another state."}}, "run_times": {"relaxation_and_ground_state": ["The learned potential PET-MAD, first guess at the structure, which DFT may not use (20 atoms): 10 s on 4 vCPUs (Intel Xeon).", "r²SCAN+rVV10 single point, 2 runs (20 atoms): 17 s (3×3×3 k-mesh, spin-polarised) and 20 s (4×4×4 k-mesh) on 4 vCPUs (Intel Xeon).", "r²SCAN+rVV10 relaxation (20 atoms, 3×3×3 k-mesh, 5 steps): 8 s on 16 vCPUs (Intel Xeon).", "r²SCAN+rVV10 single point with band energies, 2 runs (20 atoms, 3×3×3 k-mesh): 5 s (bands at 25 k-points) and 7 s (bands at 14 k-points) on 16 vCPUs.", "Together these used 8.5 vCPU-minutes."]}}